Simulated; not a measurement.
{"formula": "Ca2LaPt2", "space_group": "P2_1/m", "property": "Bader charges", "method": {"name": "r²SCAN, with Bader's analysis of the density", "program": "our DFT code", "known_error": "In our tests on over 100 crystals, our DFT code's and VASP's mean charges of an element differed by 0.01 e in the median, and by about 0.3 e at most, in perchlorates, where our DFT code's match a calculation with all the electrons."}, "notes": ["Sites are numbered by element in the order of the structure's list, and are given only where an element's atoms differ by 0.05 e or more.", "A Bader charge is not an oxidation state: in a salt it's usually smaller, and in an alloy it also counts how the atoms share the space.", "Our own script averages the atoms' charges, and gives any maximum of the density on a bond between two like atoms of a non-metal or metalloid to those atoms.", "Electrons between the atoms, as in an electride, count as an atom's unless the density has a maximum there.", "The values leave out spin–orbit coupling."], "caution": "The crystal's structure or ground state is in some doubt; see the notes after the results.", "values": {"mean_charges_e": {"Ca": 1.31, "La": 1.34, "Pt": -1.98}, "charges_of_unlike_sites_e": {"Pt1": -1.68, "Pt2": -2.27}, "mean_basin_volumes_Å3": {"Ca": 16.2, "La": 27.2, "Pt": 39.7}}, "structure": {"cell": {"a": 5.687, "b": 4.506, "c": 10.904, "beta": 96.16}, "sites": [["Ca", "2e", 0.1117, 0.25, 0.3814], ["Ca", "2e", 0.2451, 0.25, 0.0339], ["La", "2e", 0.3912, 0.25, 0.7098], ["Pt", "2e", 0.6451, 0.25, 0.4748], ["Pt", "2e", 0.762, 0.25, 0.1433]], "relaxed_in": "r²SCAN", "starting_structure": "a calculated one from the Alexandria database"}, "ground_state": {"method": "r²SCAN", "program": "our DFT code", "energy_above_hull_meV_per_atom": 72, "magnetic_order": "none"}, "notes_on_the_results": {"notes": ["The remaining notes are on the crystal's structure and ground state.", "Another structure of this formula, one from Alexandria in space group P2_1/m too but with its atoms arranged differently, lies 44 meV per atom below the crystal."]}, "run_times": {"this_property": ["Our DFT code, r²SCAN single point with Bader charges (10 atoms, 336 k-points): 23 s on 16 vCPUs (Intel Xeon)."]}}